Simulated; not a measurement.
{"formula": "BaMn2As2", "space_group": "I4/mmm", "property": "electric field gradients and quadrupole couplings", "method": {"name": "r²SCAN", "program": "dft", "known_error": "In our tests on 74 crystals, none a known magnet or with a U, 83 quadrupole couplings lay typically 10% from the measured ones, but small ones can be far off, and in four salts with nearly degenerate d orbitals Fe's Mössbauer splittings were mostly 1.6 to 3 times too large."}, "notes": ["The gradients are for atoms at rest. Vzz is the tensor's principal value of largest size. A coupling is the size of eQVzz/h, for the isotope's tabulated quadrupole moment Q (Stone, IAEA, INDC(NDS)-0833, 2021).", "The gradients are those of the magnetic state, whose order, uneven filling of the orbitals or slight distortion can give a site a gradient or an asymmetry that the structure's symmetry forbids. Where it makes a site's atoms differ, the largest is given. An NQR line leaves out the hyperfine field of that order, which would split it.", "The remaining notes are on the crystal's structure and ground state.", "r²SCAN can choose the wrong magnetic order, or give one to a crystal that really has none."], "caution": "The crystal's structure or ground state is in some doubt; see the notes after the results.", "structure": {"cell": {"a": 4.162, "c": 13.491}, "sites": [["Ba", "2a", 0, 0, 0], ["Mn", "4d", 0, 0.5, 0.25], ["As", "4e", 0, 0, 0.3593]], "relaxed_in": "r²SCAN", "starting_structure": "a calculated one from the Materials Project"}, "values": {"sites": {"Ba": {"Vzz_1e21_V_per_m2": -3.21, "asymmetry": 0.0, "isotope": "137Ba", "quadrupole_coupling_size_MHz": 18.3, "highest_NQR_line_MHz": 9.15}, "Mn": {"Vzz_1e21_V_per_m2": 2.22, "asymmetry": 0.0, "isotope": "55Mn", "quadrupole_coupling_size_MHz": 17.7, "highest_NQR_line_MHz": 5.32}, "As": {"Vzz_1e21_V_per_m2": -1.07, "asymmetry": 0.0, "Vzz_axis": "along c", "isotope": "75As", "quadrupole_coupling_size_MHz": 8.05, "highest_NQR_line_MHz": 4.03}}}, "ground_state": {"method": "r²SCAN", "program": "dft", "energy_above_hull_meV_per_atom": 0, "magnetic_order": "antiferromagnetic"}, "notes_on_the_results": {"notes": ["By Löwdin's projections, As's p orbital along the axis of Vzz holds 1.44 electrons, and the two across it 1.42 each on average. These counts move charge from anions to cations, so they compare only between sites with like neighbours, and to about 0.03 electron. In our tests an imbalance of under 0.2 electron followed the gradient poorly.", "The remaining notes are on the crystal's structure and ground state.", "Without a U, the gap in r²SCAN of a compound with moments on an open d shell can be several times too narrow."]}, "run_times": {"this_property": ["r²SCAN single point with electric field gradients (5 atoms, 400 k-points, spin-polarised): 27 s on 4 vCPUs (AMD EPYC).", "r²SCAN single point (5 atoms, 400 k-points, spin-polarised): 40 s on 4 vCPUs (Intel Xeon).", "Together these used 4.5 vCPU-minutes."]}}